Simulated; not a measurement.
{"formula": "EuAgMo2O8", "space_group": "I-4", "property": "relaxed structure and formation energy", "method": {"name": "r²SCAN", "program": "dft", "known_error": "On oxides and halides in our tests, it missed measured formation enthalpies by 0.07 eV per atom and volumes by 1% on average. Its competing phases and elements may have used any of our builds. Put on one zero, their energies agreed within 0.13 meV per atom in nine of ten, but about one magnetic run in fifty ended in another state."}, "notes": ["A learned potential took the relaxation's first steps, and DFT finished it. No distortion of lower symmetry was looked for, except any that an order of spins or orbitals brings, so the crystal may be unstable against one.", "The hull is built from a list of measured and predicted phases of these elements, in the same method. Most of those were relaxed by a learned potential and then loosely by DFT, which in a few left the potential's cell as it was.", "In our tests the cohesive energies of 22 transition metals missed by 0.4 eV per atom on average, and a compound carries its elements' errors in proportion.", "A label such as Mo1 counts that element's sites, in the structure's order.", "Our list of phases has no other structure of this formula, so none was compared.", "r²SCAN puts Eu's filled 4f levels too high, which narrows the gap of a compound of divalent Eu or closes it, and its volume can be 5% too small. It also binds trivalent Eu too weakly, by about 0.6 eV for each Eu atom beyond its usual error, in our test against measurement.", "Beside the open 4f shell of trivalent Ce, Eu or Yb, the gap in r²SCAN usually opens at the 4f levels, and was 4 to 8 times too narrow in our tests on five oxides.", "r²SCAN can choose the wrong magnetic order, or give one to a crystal that really has none."], "caution": "Some of these results are doubtful; see the notes after them.", "values": {"formation_energy_eV_per_atom": -2.201, "energy_above_hull_meV_per_atom": 0, "cohesive_energy_eV_per_atom": 5.45, "band_gap_eV": 0.11, "gap_is_direct": false, "least_direct_gap_eV": 0.13, "density_g_per_cm3": 6.08, "volume_Å3_per_atom": 13.19, "magnetic_order": "ferromagnetic", "kind_of_order_is_decided_in_this_method": true, "net_moment_μB_per_formula_unit": 6.0, "dimensions_of_bonding": 3, "is_polar": false, "nearest_neighbours_Å": {"Mo–O": 1.78, "Eu–O": 2.43, "Ag–O": 2.49}, "neighbours": {"Ag": "8 O (4 at 2.49 and 4 at 2.53 Å) [AgO₈ triangular dodecahedron]", "Eu": "8 O (4 at 2.43 and 4 at 2.46 Å) [EuO₈ triangular dodecahedron]", "Mo1": "4 O at 1.78 Å [MoO₄ tetrahedron]", "Mo2": "4 O at 1.78 Å [MoO₄ tetrahedron, angles 106 to 116°]", "O1": "1 Mo at 1.78 Å, 1 Eu at 2.43 Å and 1 Ag at 2.53 Å", "O2": "1 Mo at 1.78 Å, 1 Eu at 2.46 Å and 1 Ag at 2.49 Å"}, "shortest_distances_of_other_pairs_Å": {"Ag–Mo": 3.73, "Eu–Mo": 3.73, "Ag–Eu": 3.88, "Mo–Mo": 3.88}, "lowest_mixture_of_other_formulas": [{"formula": "Eu2Mo3O12", "space_group": "C2/c", "share_of_atoms": 0.708, "formation_energy_eV_per_atom": -2.518, "structure_is_from": "the Materials Project"}, {"formula": "Ag2MoO4", "space_group": "Fd-3m", "share_of_atoms": 0.292, "formation_energy_eV_per_atom": -1.314, "structure_is_from": "the Materials Project"}], "energy_above_that_mixture_meV_per_atom": -34}, "structure": {"cell": {"a": 5.272, "c": 11.392}, "sites": [["Ag", "2a", 0, 0, 0], ["Eu", "2c", 0, 0.5, 0.25], ["Mo", "2b", 0, 0, 0.5], ["Mo", "2d", 0, 0.5, 0.75], ["O", "8g", 0.1449, 0.238, 0.4118], ["O", "8g", 0.1573, 0.7394, 0.8326]], "relaxed_in": "r²SCAN", "before_relaxation": {"source": "a guess, made by putting other elements into another crystal's structure, and relaxing or resizing it with learned potentials", "space_group": "I-4", "cell": {"a": 5.266, "c": 11.382}, "sites": [["Ag", "2a", 0, 0, 0], ["Eu", "2c", 0, 0.5, 0.25], ["Mo", "2b", 0, 0, 0.5], ["Mo", "2d", 0, 0.5, 0.75], ["O", "8g", 0.145, 0.2377, 0.4115], ["O", "8g", 0.1567, 0.74, 0.8327]]}}, "notes_on_the_results": {"notes": ["Through its 8 O, Ag shares edges with 4 Eu, and corners with 8 Mo. Through its 8 O, Eu shares edges with 4 Ag, and corners with 8 Mo. Through its 4 O, each Mo shares corners with 4 Ag and 4 Eu.", "The formation energy is relative to fcc Ag, distorted bcc Eu (antiferromagnetic in r²SCAN), bcc Mo and O₂ molecules.", "The relaxed crystal is itself among the listed phases, one built by analogy with a form of NaEuMo₂O₈.", "Its Eu has a moment of about 6 μB, which marks it as trivalent, or nearly so. The real trivalent ion has no moment in its ground state, since its orbital moment, which is left out here, cancels its spin. r²SCAN also puts its one empty majority-spin 4f level at or just above the Fermi level, which closes any real gap or makes it far too narrow.", "The band gap is indirect, from a point near k = (0.1, 0, 0.96) to Γ. Both edges of the gap belong to the majority spin. The least direct gap within one spin lies at the zone-boundary point k = (0, 0, 1). Here k is in the reciprocal axes of the conventional cell."]}, "run_times": {"relaxation_and_ground_state": ["The learned potential PET-OMat, first guess at the structure, which DFT may not use (12 atoms): 10 s on 4 vCPUs (AMD EPYC).", "r²SCAN single point, 4 runs (12 atoms, spin-polarised): from 25 s (128 k-points, light settings) to 71 s (256 k-points) on 4 vCPUs (Intel Xeon), summing to 3.0 min.", "r²SCAN single point, 7 runs (spin-polarised): from 13 s (24 atoms, 64 k-points, light settings) to 2.7 min (48 atoms, 128 k-points) on 16 vCPUs (Intel Xeon), summing to 5.5 min.", "r²SCAN relaxation (12 atoms, 128 k-points, spin-polarised, 6 steps): 20 s on 16 vCPUs (Intel Xeon).", "r²SCAN single point with band energies, 2 runs (12 atoms, 8×8×8 k-mesh, spin-polarised): 23 s (bands at 21 k-points) and 45 s (bands at 128 k-points) on 16 vCPUs (Intel Xeon).", "Together these used 2.1 vCPU-hours."]}}